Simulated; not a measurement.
{"formula": "Sr2ZnInN", "space_group": "P2_1/m", "property": "relaxed structure and formation energy", "method": {"name": "r²SCAN+rVV10", "program": "dft"}, "notes": ["The hull is built from a list of measured and predicted phases of these elements, in the same method. Most of those were relaxed by a learned potential and then loosely by DFT, which in a few left the potential's cell as it was.", "The states at the Fermi level are averaged over about 0.1 eV.", "A label such as Sr1 counts that element's sites, in the structure's order.", "Our list of phases has no other structure of this formula, so none was compared."], "values": {"formation_energy_eV_per_atom": -0.565, "energy_above_hull_meV_per_atom": 77, "cohesive_energy_eV_per_atom": 3.17, "band_gap_eV": 0.0, "states_at_fermi_level_per_eV_per_atom": 0.33, "unenhanced_sommerfeld_coefficient_mJ_per_K2_per_mol_of_atoms": 0.79, "density_g_per_cm3": 4.84, "volume_Å3_per_atom": 25.34, "magnetic_order": "none", "dimensions_of_bonding": 3, "is_polar": false, "nearest_neighbours_Å": {"Zn–N": 1.92, "Sr–N": 2.55, "Zn–In": 2.71}, "neighbours": {"Sr1": "2 N at 2.61 Å (95° apart), 3 Zn (2 at 3.20 and 1 at 3.42 Å), 3 In (1 at 3.53 and 2 at 3.60 Å) and 1 Sr at 3.61 Å", "Sr2": "3 N (1 at 2.55 and 2 at 2.67 Å), 2 Zn at 3.21 Å and 2 In at 3.51 Å", "Zn": "1 N at 1.92 Å, 2 In at 2.71 Å and 5 Sr (2 at 3.20, 2 at 3.21 and 1 at 3.42 Å)", "In": "2 Zn at 2.71 Å (90° apart) and 5 Sr (2 at 3.51, 1 at 3.53 and 2 at 3.60 Å)", "N": "1 Zn at 1.92 Å and 5 Sr (1 at 2.55, 2 at 2.61 and 2 at 2.67 Å) [NZnSr₅ octahedron, angles 86 to 97°]"}, "shortest_distances_of_other_pairs_Å": {"Sr–Sr": 3.59, "Zn–Zn": 3.84, "In–In": 3.84}, "lowest_mixture_of_other_formulas": [{"formula": "Sr2ZnN2", "space_group": "I4/mmm", "share_of_atoms": 0.405, "formation_energy_eV_per_atom": -0.77, "structure_is_from": "the Materials Project"}, {"formula": "Sr4In2N", "space_group": "I4_1/amd", "share_of_atoms": 0.267, "formation_energy_eV_per_atom": -0.67, "structure_is_from": "the Materials Project"}, {"formula": "SrIn2", "space_group": "P6_3/mmc", "share_of_atoms": 0.186, "formation_energy_eV_per_atom": -0.626, "structure_is_from": "the Materials Project"}, {"formula": "SrZn5", "space_group": "Pnma", "share_of_atoms": 0.143, "formation_energy_eV_per_atom": -0.253, "structure_is_from": "the Materials Project"}], "energy_above_that_mixture_meV_per_atom": 77}, "structure": {"cell": {"a": 7.757, "b": 3.84, "c": 9.37, "beta": 114.77}, "sites": [["Sr", "2e", 0.186, 0.25, 0.369], ["Sr", "2e", 0.1867, 0.25, 0.9836], ["Zn", "2e", 0.5554, 0.25, 0.7333], ["In", "2e", 0.6958, 0.25, 0.2769], ["N", "2e", 0.8277, 0.25, 0.8238]], "relaxed_in": "r²SCAN+rVV10", "before_relaxation": {"source": "a calculated one from the Alexandria database", "space_group": "P2_1/m", "cell": {"a": 7.933, "b": 3.945, "c": 9.244, "beta": 114.73}, "sites": [["Sr", "2e", 0.1815, 0.25, 0.3732], ["Sr", "2e", 0.1828, 0.25, 0.984], ["Zn", "2e", 0.5613, 0.25, 0.7298], ["In", "2e", 0.6823, 0.25, 0.2682], ["N", "2e", 0.8331, 0.25, 0.8209]]}}, "notes_on_the_results": {"notes": ["DFT reaches this structure both by itself and after a learned potential has taken the relaxation's first steps. No distortion of lower symmetry was looked for, except any that an order of spins or orbitals brings, so the crystal may be unstable against one.", "Through its 2 N, Sr1 shares an edge with 1 Sr, and corners with 6 Sr (Sr–N–Sr 95 to 175°). Through its 3 N, Sr2 shares edges with 3 Sr, and corners with 6 Sr (Sr–N–Sr 92 to 175°). That count leaves out Zn and In.", "The formation energy is relative to fcc Sr (ferromagnetic in r²SCAN+rVV10, unlike the real metal; the moments lower that metal by about 8 meV per Sr atom), hcp Zn, fcc In and N₂ molecules.", "No moments survive from a start with parallel spins. The first, coarse run had moments, which died in the relaxation."], "on_the_method": {"known_error": "On compounds with a large volume per atom in our tests, it missed measured formation enthalpies by 0.06 eV per atom and volumes by 1.7% on average. Its competing phases and elements may have used any of our builds. Put on one zero, their energies agreed within 0.13 meV per atom in nine of ten, but about one magnetic run in fifty ended in another state."}}, "run_times": {"relaxation_and_ground_state": ["The learned potential PET-MAD, first guess at the structure, which DFT may not use (10 atoms): 11 s on 4 vCPUs (Intel Xeon).", "r²SCAN+rVV10 single point, 3 runs (10 atoms): from 13 s (140 k-points, light settings) to 20 s (36 k-points, spin-polarised) on 4 vCPUs (AMD EPYC), summing to 53 s.", "r²SCAN+rVV10 single point, 2 runs (10 atoms): 13 s (378 k-points) and 15 s (140 k-points, spin-polarised, light settings) on 16 vCPUs (AMD EPYC).", "r²SCAN+rVV10 relaxation, 5 runs (10 atoms): from 12 s (60 k-points, spin-polarised, 4 steps) to 1.7 min (144 k-points, spin-polarised, 10 steps) on 16 vCPUs, summing to 3.4 min.", "r²SCAN+rVV10 single point with band energies (10 atoms, 200 k-points, bands at 270 k-points): 16 s on 16 vCPUs (AMD EPYC).", "Together these used 71 vCPU-minutes."]}}